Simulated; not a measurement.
{"formula": "PdSe2O5", "space_group": "C2/c", "property": "infrared spectrum", "method": {"name": "r²SCAN+rVV10, from the harmonic vibrations at Γ and the Born charges, with the response to a field in r²SCAN", "program": "dft", "known_error": "In our tests of r²SCAN on 200 measured infrared and Raman lines of 41 crystals, half of the frequencies were within 1.6% and nine in ten within 7%, soft ones worst, but no intensity was compared with a measurement."}, "notes": ["By symmetry, the optical modes are 10Ag + 11Bg, seen in Raman spectra alone; and 12Au + 12Bu, seen in infrared spectra alone.", "The lines are at their harmonic, transverse frequencies. Stability away from Γ wasn't calculated. Intensities are areas, averaged over directions and for a mole of the formula as it's written. A relative one has the largest as 100, and is null where symmetry forbids the line. Brackets give the direction of the field that is absorbed. Only the main shares of the kinetic energy are given. A line with no motion named may still stretch bonds.", "The remaining notes are on the crystal's structure and ground state.", "In our tests on compounds of Rh, Ir, Pd, Pt or Au with oxygen or a halogen, the gap in r²SCAN+rVV10 was typically 30 to 50% narrower than HSE06's, which may itself be too wide."], "structure": {"cell": {"a": 12.172, "b": 5.598, "c": 7.065, "beta": 107.59}, "sites": [["Pd", "4a", 0, 0, 0], ["Se", "8f", 0.1397, 0.4115, 0.3208], ["O", "4e", 0, 0.5509, 0.25], ["O", "8f", 0.1296, 0.2299, 0.1266], ["O", "8f", 0.1292, 0.2314, 0.5076]], "relaxed_in": "r²SCAN+rVV10", "starting_structure": "a measured one from the Crystallography Open Database"}, "values": {"infrared_active_lines": 24, "strongest_line_cm-1": 707, "its_intensity_km_per_mol": 1671, "total_intensity_km_per_mol": 3747, "highest_polar_longitudinal_frequency_cm-1": 841, "lines": [{"frequency_cm-1": 80, "symmetry": "Bu (⊥ b)", "relative_intensity": 0, "raman_active": false, "kinetic_energy": "Pd 64%, O 23%"}, {"frequency_cm-1": 94, "symmetry": "Au (∥ b)", "relative_intensity": 0, "raman_active": false, "kinetic_energy": "Pd 58%, O 22%, Se 20%"}, {"frequency_cm-1": 99, "symmetry": "Bg", "relative_intensity": null, "raman_active": true, "kinetic_energy": "Se 80%, O 20%", "motion": "shifts Se₂O₅ groups"}, {"frequency_cm-1": 101, "symmetry": "Ag", "relative_intensity": null, "raman_active": true, "kinetic_energy": "Se 50%, O 50%", "motion": "turns Se₂O₅ groups"}, {"frequency_cm-1": 109, "symmetry": "Bu (⊥ b)", "relative_intensity": 2, "raman_active": false, "kinetic_energy": "Se 66%, Pd 21%", "motion": "turns Se₂O₅ groups"}, {"frequency_cm-1": 112, "symmetry": "Bg", "relative_intensity": null, "raman_active": true, "kinetic_energy": "O 74%, Se 26%"}, {"frequency_cm-1": 118, "symmetry": "Au (∥ b)", "relative_intensity": 0, "raman_active": false, "kinetic_energy": "Pd 95%"}, {"frequency_cm-1": 148, "symmetry": "Bg", "relative_intensity": null, "raman_active": true, "kinetic_energy": "O 66%, Se 34%"}, {"frequency_cm-1": 150, "symmetry": "Ag", "relative_intensity": null, "raman_active": true, "kinetic_energy": "Se 65%, O 35%", "motion": "shifts Se₂O₅ groups"}, {"frequency_cm-1": 159, "symmetry": "Au (∥ b)", "relative_intensity": 0, "raman_active": false, "kinetic_energy": "O 48%, Se 36%, Pd 16%"}, {"frequency_cm-1": 193, "symmetry": "Au (∥ b)", "relative_intensity": 0, "raman_active": false, "kinetic_energy": "O 40%, Se 32%, Pd 28%", "motion": "bends Se₂O₅ groups"}, {"frequency_cm-1": 197, "symmetry": "Ag", "relative_intensity": null, "raman_active": true, "kinetic_energy": "O 69%, Se 31%", "motion": "bends Se₂O₅ groups"}, {"frequency_cm-1": 198, "symmetry": "Bu (⊥ b)", "relative_intensity": 2, "raman_active": false, "kinetic_energy": "Pd 58%, O 34%"}, {"frequency_cm-1": 198, "symmetry": "Bg", "relative_intensity": null, "raman_active": true, "kinetic_energy": "Se 76%, O 24%", "motion": "turns Se₂O₅ groups"}, {"frequency_cm-1": 215, "symmetry": "Bu (⊥ b)", "relative_intensity": 0, "raman_active": false, "kinetic_energy": "O 84%, Pd 16%"}, {"frequency_cm-1": 244, "symmetry": "Bu (⊥ b)", "relative_intensity": 2, "raman_active": false, "kinetic_energy": "Se 60%, Pd 26%"}, {"frequency_cm-1": 262, "symmetry": "Ag", "relative_intensity": null, "raman_active": true, "kinetic_energy": "Se 72%, O 28%", "motion": "bends Se₂O₅ groups"}, {"frequency_cm-1": 288, "symmetry": "Au (∥ b)", "relative_intensity": 0, "raman_active": false, "kinetic_energy": "O 75%, Se 24%", "motion": "bends Se₂O₅ groups"}, {"frequency_cm-1": 306, "symmetry": "Bg", "relative_intensity": null, "raman_active": true, "kinetic_energy": "O 83%, Se 17%", "motion": "bends Se₂O₅ groups"}, {"frequency_cm-1": 311, "symmetry": "Au (∥ b)", "relative_intensity": 0, "raman_active": false, "kinetic_energy": "Se 43%, Pd 35%, O 22%"}, {"frequency_cm-1": 339, "symmetry": "Bu (⊥ b)", "relative_intensity": 9, "raman_active": false, "kinetic_energy": "O 68%, Pd 18%", "motion": "bends Se₂O₅ groups"}, {"frequency_cm-1": 346, "symmetry": "Au (∥ b)", "relative_intensity": 10, "raman_active": false, "kinetic_energy": "O 59%, Se 35%", "motion": "bends Se₂O₅ groups"}, {"frequency_cm-1": 350, "symmetry": "Bu (⊥ b)", "relative_intensity": 9, "raman_active": false, "kinetic_energy": "O 78%", "motion": "bends Se₂O₅ groups"}, {"frequency_cm-1": 352, "symmetry": "Bg", "relative_intensity": null, "raman_active": true, "kinetic_energy": "O 75%, Se 25%", "motion": "bends Se₂O₅ groups"}, {"frequency_cm-1": 355, "symmetry": "Ag", "relative_intensity": null, "raman_active": true, "kinetic_energy": "O 84%, Se 16%", "motion": "bends Se₂O₅ groups"}, {"frequency_cm-1": 386, "symmetry": "Ag", "relative_intensity": null, "raman_active": true, "kinetic_energy": "O 95%", "motion": "bends Se₂O₅ groups"}, {"frequency_cm-1": 428, "symmetry": "Bu (⊥ b)", "relative_intensity": 3, "raman_active": false, "kinetic_energy": "O 89%", "motion": "bends Se₂O₅ groups"}, {"frequency_cm-1": 433, "symmetry": "Bg", "relative_intensity": null, "raman_active": true, "kinetic_energy": "O 98%", "motion": "bends Se₂O₅ groups"}, {"frequency_cm-1": 446, "symmetry": "Bg", "relative_intensity": null, "raman_active": true, "kinetic_energy": "O 97%", "motion": "bends Se₂O₅ groups"}, {"frequency_cm-1": 447, "symmetry": "Au (∥ b)", "relative_intensity": 0, "raman_active": false, "kinetic_energy": "O 73%, Se 22%", "motion": "stretches Se–O symmetrically"}, {"frequency_cm-1": 450, "symmetry": "Ag", "relative_intensity": null, "raman_active": true, "kinetic_energy": "O 68%, Se 32%", "motion": "stretches Se–O symmetrically"}, {"frequency_cm-1": 469, "symmetry": "Au (∥ b)", "relative_intensity": 0, "raman_active": false, "kinetic_energy": "O 72%, Pd 26%", "motion": "bends Se₂O₅ groups"}, {"frequency_cm-1": 523, "symmetry": "Bu (⊥ b)", "relative_intensity": 15, "raman_active": false, "kinetic_energy": "O 83%", "motion": "bends Se₂O₅ groups"}, {"frequency_cm-1": 525, "symmetry": "Au (∥ b)", "relative_intensity": 10, "raman_active": false, "kinetic_energy": "O 93%", "motion": "bends Se₂O₅ groups"}, {"frequency_cm-1": 525, "symmetry": "Ag", "relative_intensity": null, "raman_active": true, "kinetic_energy": "O 96%", "motion": "bends Se₂O₅ groups"}, {"frequency_cm-1": 555, "symmetry": "Bu (⊥ b)", "relative_intensity": 22, "raman_active": false, "kinetic_energy": "O 92%", "motion": "stretches Se–O antisymmetrically"}, {"frequency_cm-1": 568, "symmetry": "Bg", "relative_intensity": null, "raman_active": true, "kinetic_energy": "O 89%", "motion": "stretches Se–O antisymmetrically"}, {"frequency_cm-1": 707, "symmetry": "Bu (⊥ b)", "relative_intensity": 100, "raman_active": false, "kinetic_energy": "O 84%, Se 16%", "motion": "stretches Se–O antisymmetrically"}, {"frequency_cm-1": 731, "symmetry": "Ag", "relative_intensity": null, "raman_active": true, "kinetic_energy": "O 84%, Se 16%", "motion": "stretches Se–O antisymmetrically"}, {"frequency_cm-1": 737, "symmetry": "Au (∥ b)", "relative_intensity": 0, "raman_active": false, "kinetic_energy": "O 82%, Se 18%", "motion": "stretches Se–O antisymmetrically"}, {"frequency_cm-1": 785, "symmetry": "Bg", "relative_intensity": null, "raman_active": true, "kinetic_energy": "O 88%", "motion": "stretches Se–O"}, {"frequency_cm-1": 804, "symmetry": "Bu (⊥ b)", "relative_intensity": 8, "raman_active": false, "kinetic_energy": "O 90%", "motion": "stretches Se–O"}, {"frequency_cm-1": 807, "symmetry": "Au (∥ b)", "relative_intensity": 30, "raman_active": false, "kinetic_energy": "O 88%", "motion": "stretches Se–O symmetrically"}, {"frequency_cm-1": 811, "symmetry": "Ag", "relative_intensity": null, "raman_active": true, "kinetic_energy": "O 90%", "motion": "stretches Se–O symmetrically"}, {"frequency_cm-1": 827, "symmetry": "Bg", "relative_intensity": null, "raman_active": true, "kinetic_energy": "O 86%", "motion": "stretches Se–O"}]}, "ground_state": {"method": "r²SCAN+rVV10", "program": "dft", "energy_above_hull_meV_per_atom": 0, "magnetic_order": "none"}, "notes_on_the_results": {"notes": ["The Born charges, as means over directions and each element's atoms, are 1.51 for Pd, 3.05 for Se and −1.52 for O."]}, "run_times": {"this_property": ["r²SCAN+rVV10 finite-difference Γ-point phonons with their ground state (16 atoms, 120 k-points): 3.3 min on 16 vCPUs (AMD EPYC).", "r²SCAN DFPT permittivity and Born charges with their ground state (16 atoms, 120 k-points, further k-points of its own for the field's response): 45 s on 16 vCPUs (AMD EPYC).", "Together these used 65 vCPU-minutes."]}}